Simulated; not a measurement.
{"formula": "Na3B5O8S", "space_group": "P2_1/c", "property": "spin–orbit splittings at the band edges", "method": {"name": "r²SCAN with spin–orbit coupling", "program": "dft", "known_error": "In our tests on 11 semiconductors with no atom heavier than tellurium, r²SCAN's split-off energies were typically 5% under the measured ones (in Carrier and Wei, arXiv:cond-mat/0403409), while its gaps are usually too narrow, and its spin splittings have had only one test against measurement (Sakano et al., arXiv:1205.3005)."}, "notes": ["The bands, and so the gap, were made self-consistent with spin–orbit coupling, with no atom moved.", "The crystal has an inversion, which with time reversal keeps every level twofold, so no band's spins are split.", "Coordinates of k are in the reciprocal axes of the conventional cell.", "The remaining notes are on the crystal's structure and ground state.", "The gap in r²SCAN is typically 20 to 30% too narrow, by our tests."], "structure": {"cell": {"a": 11.411, "b": 6.258, "c": 10.939, "beta": 93.94}, "sites": [["Na", "4e", 0.02, 0.2191, 0.3896], ["Na", "4e", 0.2134, 0.0778, 0.1458], ["Na", "4e", 0.4744, 0.1941, 0.1969], ["B", "4e", 0.1404, 0.6171, 0.3171], ["B", "4e", 0.2993, 0.5956, 0.1733], ["B", "4e", 0.3132, 0.1154, 0.8731], ["B", "4e", 0.3253, 0.0097, 0.4554], ["B", "4e", 0.38, 0.6575, 0.5226], ["O", "4e", 0.1868, 0.6808, 0.2104], ["O", "4e", 0.1906, 0.0473, 0.8856], ["O", "4e", 0.2788, 0.0454, 0.5642], ["O", "4e", 0.3212, 0.1507, 0.3605], ["O", "4e", 0.3636, 0.0239, 0.7678], ["O", "4e", 0.3694, 0.7107, 0.6419], ["O", "4e", 0.3799, 0.0528, 0.9905], ["O", "4e", 0.3812, 0.6838, 0.9344], ["S", "4e", 0.0105, 0.7462, 0.8657]], "relaxed_in": "r²SCAN", "starting_structure": "a measured one from the Crystallography Open Database"}, "values": {"r²SCAN_gap_without_the_coupling_eV": 4.49, "r²SCAN_gap_with_the_coupling_eV": 4.49, "valence_top_at": "near k = (0, 0.46, 0)", "conduction_bottom_at": "Γ", "valence_spin_splitting_meV": 0, "valence_spin_splitting_coefficient_α_eV_Å": 0, "conduction_spin_splitting_meV": 0, "conduction_spin_splitting_coefficient_α_eV_Å": 0}, "ground_state": {"method": "r²SCAN", "program": "dft", "energy_above_hull_meV_per_atom": 3, "magnetic_order": "none"}, "notes_on_the_results": {"notes": ["Without the coupling, neither edge is a threefold level that lies clear of the other bands, so no split-off energy is given."]}, "run_times": {"this_property": ["r²SCAN+SOC single point with band energies (68 atoms, 16 k-points, with a search for the band edges over many further k-points): 81 s on 16 vCPUs (AMD EPYC)."]}}